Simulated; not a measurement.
{"formula": "MnPdTeO6", "space_group": "P-31c", "property": "surface energy and band edges", "of": {"face": "(0 0 0 1)", "termination": "half a plane of Mn, with 3 O at 1.24 Å beneath it as cut"}, "method": {"name": "r²SCAN+U (U = 1.7 eV on Mn) on a slab, with HSE06 for the band edges that are marked so", "program": "dft", "known_error": "Magnets with a gap are untested, and on ten faces of other crystals ionisation energies were on average 0.8 eV too low in r²SCAN and 0.4 eV off in HSE06, and up to 1.7 and 1.1 too low. No slab in those tests had a U."}, "notes": ["The slab was started in the crystal's magnetic order, and no other was tried at the face.", "The moments are sizes, for each element's outermost atoms, however deep those lie. Each is within a sphere whose radius is about 0.4 of its atom's shortest bond, so a change in that bond at the face changes the value by that alone.", "The cut leaves half of one plane on each side, and a face that ends in a whole plane can have very different values.", "The cut breaks 13.2 Mn–O (2.20 Å) bonds per nm², for the two new faces together.", "With a U, the d or f electrons at a face may have several states, and no other was sought.", "The slab is bare and stoichiometric. A learned potential (PET-OMat) chose its cut and starting positions, from which r²SCAN+U relaxed it, with its middle held. A reconstruction may have been missed.", "The values leave out spin–orbit coupling.", "The remaining notes are on the crystal's structure and ground state.", "In our tests on oxides of divalent Mn or Ni, the gap in r²SCAN with a U was mostly too narrow, by up to 1.8 eV.", "r²SCAN+U can choose the wrong magnetic order, or give one to a crystal that really has none."], "caution": "The crystal's structure or ground state is in some doubt; see the notes after the results.", "values": {"surface_energy_J_per_m2": 0.76, "ionisation_energy_eV": 6.51, "electron_affinity_eV": 4.97, "ionisation_energy_hse06_eV": 7.09, "electron_affinity_hse06_eV": 4.64, "gap_at_face_eV": 1.54, "tensile_surface_stress_averaged_over_directions_N_per_m": -2.3, "outer_atoms_move_out_from_slab_middle_A": {"Mn": -0.86}, "moment_within_spheres_of_topmost_atoms_μB": {"Mn": 3.97}, "their_moment_within_spheres_in_the_crystal_μB": {"Mn": 4.26}}, "structure": {"cell": {"a": 5.121, "c": 9.242}, "sites": [["Mn", "2b", 0, 0, 0], ["Pd", "2c", "1/3", "2/3", 0.25], ["Te", "2d", "2/3", "1/3", 0.25], ["O", "12i", 0.0089, 0.3587, 0.6347]], "relaxed_in": "r²SCAN+U (U = 1.7 eV on Mn)", "starting_structure": "a calculated one from the Alexandria database", "slab": {"atoms": 216, "thickness_A": 27.7, "surface_cell": {"a": 8.87, "b": 10.24, "gamma": 90.0}}}, "ground_state": {"method": "r²SCAN+U", "program": "dft", "energy_above_hull_meV_per_atom": 0, "magnetic_order": "antiferromagnetic"}, "notes_on_the_results": {"notes": ["The remaining notes are on the crystal's structure and ground state.", "A non-collinear magnetic order, of which none was calculated, is likely to be lower."]}, "run_times": {"this_property": ["The learned potential PET-OMat, first guess at the structure, which DFT may not use (72 atoms): 13 s on 4 vCPUs (AMD EPYC).", "The learned potential PET-OMat, screening and relaxations of candidate slabs, 6 runs: from 9 s (at most 96 atoms) to 5.7 min (at most 200 atoms, 1 face) on 16 vCPUs, summing to 14 min.", "r²SCAN+U relaxation in a fixed cell, 6 runs (spin-polarised, cell with vacuum): from 6.1 min (216 atoms, 4 k-points, 2 steps) to 15 min (216 atoms, 9 k-points, 9 steps) on 16 vCPUs (Intel Xeon), summing to 53 min.", "r²SCAN+U single point, 12 runs (spin-polarised): from 60 s (72 atoms, 36 k-points) to 13 min (216 atoms, 9 k-points, cell with vacuum) on 16 vCPUs (Intel Xeon), summing to 53 min.", "r²SCAN+U single point with band energies, 4 runs (spin-polarised): from 78 s (72 atoms, 8 k-points, bands at 1 k-point) to 19 min (216 atoms, 9 k-points, bands at 14 k-points, cell with vacuum) on 16 vCPUs (Intel Xeon), summing to 51 min.", "HSE06 single point with band energies (72 atoms, 6 k-points, bands at 3 k-points, spin-polarised): 2.2 min on 32 vCPUs (AMD EPYC).", "HSE06 single point, 3 runs (144 atoms, 4 k-points, spin-polarised, cell with vacuum): 20 to 40 min each on 16 vCPUs (Intel Xeon), summing to 87 min.", "Together these used 70 vCPU-hours.", "These runs were for 3 cuts of its faces together."]}}